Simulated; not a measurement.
{"formula": "Rb2Y2UTe6", "space_group": "C2/m", "property": "orbital make-up of the electronic states", "method": {"name": "r²SCAN+rVV10, with Löwdin's projections of the states", "program": "our DFT code", "known_error": "In our tests on 61 crystals, our DFT code and VASP agreed within 0.05 eV on a centre and 1 point on a share nine times in ten, but another choice of orbitals often changes a share by 10 to 60% of itself, and typically moves a centre by 0.1 eV, or by 0.3 for an early metal's d and 0.7 for a metal's p."}, "notes": ["Our DFT code projects the states on free atoms' orbitals, made orthogonal by Löwdin's method, and our own script averages over energy, so counts and shares are approximate.", "A shell's centre is the mean energy of the middle 80% of its filled states, over all its element's atoms, and its marks are the means around their 10% and 90% points. Its count includes its share of the bonds, so a formally empty shell has one too.", "Energies are from the valence-band top, and states are counted down to −12 eV, or −17 for Rb 4p, Y 4d, U 6d, Te 5s and Te 5p. A shell may have gaps between its marks, so its centre is a mean and needn't be a level. Weight in a distant band can pull a mark far out, and the centre too.", "In reality the 5f states of U are much changed by spin–orbit coupling and by correlation, which are left out, so their figures are only a rough guide.", "The shares of the highest filled and the lowest empty state are means over any states that are degenerate with them. Those within 0.3 eV can differ, since a flatter band nearby can outweigh that state.", "The rest of the states lies in shells that aren't named, such as most elements' outer s, or in no orbital, as between the atoms. Most metals' empty p shells aren't projected on, so their neighbours' counts and shares take in part of that weight.", "The d shells of Y and U are wide enough to take in part of the neighbours' states, so their weight in the filled states can be too high.", "These states are calculated without spin–orbit coupling, which would split Rb 4p and Te 5p.", "The remaining notes are on the crystal's structure and ground state.", "A partly filled 5f shell has several states in r²SCAN, and a calculation can end in one that is up to 0.1 eV per atom above the lowest, with another gap and another ranking of the magnetic orders.", "The ground state's moments on uranium are the spins alone, without the orbital moments that spin–orbit coupling brings. The real moments on uranium, and their order, may be quite different, or they may vanish.", "With moments on an open 5f shell, the gap in r²SCAN+rVV10 was typically one to two thirds of HSE06's in our tests, both without spin–orbit coupling, which may narrow them.", "With spin–orbit coupling a gap in r²SCAN+rVV10 is usually too narrow, so it needn't be nearer the real one than the gap without.", "r²SCAN+rVV10 can choose the wrong magnetic order, or give one to a crystal that really has none."], "caution": "The crystal's structure or ground state is in some doubt; see the notes after the results.", "values": {"filled_shells": {"Rb 4p": {"electrons_per_atom": 6.0, "centre_eV": -11.24, "lower_mark_eV": -11.4, "upper_mark_eV": -10.8}, "Y 4d": {"electrons_per_atom": 1.8, "centre_eV": null, "lower_mark_eV": null, "upper_mark_eV": -1.2}, "U 6d": {"electrons_per_atom": 2.4, "centre_eV": null, "lower_mark_eV": null, "upper_mark_eV": -1.4}, "U 5f": {"electrons_per_atom": 2.9, "centre_eV": -0.48, "lower_mark_eV": -1.5, "upper_mark_eV": 0.0}, "Te 5s": {"electrons_per_atom": 1.7, "centre_eV": -10.14, "lower_mark_eV": -10.8, "upper_mark_eV": -9.4}, "Te 5p": {"electrons_per_atom": 4.7, "centre_eV": -1.75, "lower_mark_eV": -2.9, "upper_mark_eV": -0.8}}, "shares_within_0.3_eV_of_the_valence_band_top_percent": {"U 5f": 75, "Te 5p": 22, "Y 4d": 1, "the rest": 1}, "shares_within_0.3_eV_of_the_conduction_band_bottom_percent": {"U 5f": 75, "Te 5p": 15, "Y 4d": 8, "Te 5s": 1, "the rest": 2}, "shares_of_the_highest_filled_state_percent": {"U 5f": 77, "Te 5p": 19, "Y 4d": 2, "U 6d": 1, "the rest": 1}, "shares_of_the_lowest_empty_state_percent": {"U 5f": 78, "Te 5p": 10, "Y 4d": 10, "Te 5s": 1, "the rest": 2}}, "structure": {"cell": {"a": 7.632, "b": 13.227, "c": 9.017, "beta": 106.51}, "sites": [["Rb", "4g", 0, 0.1668, 0], ["Y", "4h", 0, 0.3322, 0.5], ["U", "2c", 0, 0, 0.5], ["Te", "4i", 0.266, 0, 0.2992], ["Te", "8j", 0.2354, 0.1645, 0.7025]], "relaxed_in": "r²SCAN+rVV10", "starting_structure": "a calculated one from the Alexandria database"}, "ground_state": {"method": "r²SCAN+rVV10", "program": "our DFT code", "energy_above_hull_meV_per_atom": 34, "magnetic_order": "antiferromagnetic"}, "notes_on_the_results": {"notes": ["Part of Y 4d lies far down, among the s bands, which pull its lower mark down to −8.5 eV, and can pull its centre too, which comes out at −2.39 eV, so neither is given as a value.", "Part of U 6d lies far down, among the s bands, which pull its lower mark down to −10.2 eV, and can pull its centre too, which comes out at −3.04 eV, so neither is given as a value.", "The highest energy at which Rb 4p holds most of the states is −11.08 eV, and the next band begins 0.15 eV above that.", "The remaining notes are on the crystal's structure and ground state.", "The ground state's band edges weren't searched for again with spin–orbit coupling, so its gap with that may be too wide."]}, "run_times": {"this_property": ["Our DFT code, r²SCAN+rVV10 single point with density of states (22 atoms, 48 k-points, 240-point k-mesh for the density of states, spin-polarised): 4.8 min on 16 vCPUs (AMD EPYC)."]}}